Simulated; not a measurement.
{"formula": "Nb4Co2C", "space_group": "Fd-3m", "property": "Bader charges", "method": {"name": "r²SCAN, with Bader's analysis of the density", "program": "our DFT code", "known_error": "In our tests on over 100 crystals, our DFT code's and VASP's mean charges of an element differed by 0.01 e in the median, and by about 0.3 e at most, in perchlorates, where our DFT code's match a calculation with all the electrons."}, "notes": ["Sites are numbered by element in the order of the structure's list, and are given only where an element's atoms differ by 0.05 e or more.", "A Bader charge is not an oxidation state: in a salt it's usually smaller, and in an alloy it also counts how the atoms share the space.", "Our own script averages the atoms' charges, and gives any maximum of the density on a bond between two like atoms of a non-metal or metalloid to those atoms.", "Electrons between the atoms, as in an electride, count as an atom's unless the density has a maximum there.", "The remaining notes are on the crystal's structure and ground state.", "r²SCAN puts the magnetic metals Cr, Fe and Co too low in energy beside many of their compounds, so one that has been made can seem unstable, most of all where that element is among its competing phases.", "r²SCAN can give a metal moments that are too large, or that the real one lacks, and can choose the wrong order."], "values": {"mean_charges_e": {"Nb": 0.94, "Co": -0.91, "C": -1.95}, "charges_of_unlike_sites_e": {"Nb1": 0.6, "Nb2": 1.06}, "mean_basin_volumes_Å3": {"Nb": 14.6, "Co": 14.9, "C": 11.3}}, "structure": {"origin_choice": 2, "cell": {"a": 11.683}, "sites": [["Nb", "16c", 0, 0, 0], ["Nb", "48f", 0.4391, 0.125, 0.125], ["Co", "32e", 0.2071, 0.2071, 0.2071], ["C", "16d", 0.5, 0.5, 0.5]], "relaxed_in": "r²SCAN", "starting_structure": "a calculated one from the Materials Project"}, "ground_state": {"method": "r²SCAN", "program": "our DFT code", "energy_above_hull_meV_per_atom": 25, "magnetic_order": "ferromagnetic"}, "run_times": {"this_property": ["Our DFT code, r²SCAN single point with Bader charges (28 atoms, 6×6×6 k-mesh, spin-polarised): 88 s on 16 vCPUs (AMD EPYC)."]}}